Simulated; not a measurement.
{"fragment": "Ir(acac)3", "formula": "IrC15H21O6", "covered_by": "B*, 37 in the cell, or 23.0 a nm²", "abbreviations": {"acac": "acetylacetonate, C5H7O2"}, "face": "Ir(111)", "about": "Part of a network of reactions for the thermal atomic layer deposition of Ir on itself. The slab was cut from the crystal at rev-vdW-DF2's lattice (a = 3.859 Å), and is 11.1 Å thick, with its lowest 67% of atoms held. In rev-vdW-DF2's tests of this slab with Cl, CO and an adatom, a finer k-mesh than the energies' moved an energy of adsorption by up to 0.02 eV (1.0%), a wider cell (where the site was the same) by 0.05 eV (2.3%), and more held layers by 0.06 eV (2.9%), where the percentages are of those energies' mean size.", "method": "Plane-wave PAW DFT in our DFT code. rev-vdW-DF2 made the structures and vibrations, from starts that learned potentials proposed, and r²SCAN+rVV10, optB88-vdW and RPBE are single points on those structures. optB88-vdW is close kin to rev-vdW-DF2, so their agreement shows little. RPBE has no dispersion, so it binds large fragments too weakly, to the slab and to each other. A star marks what is adsorbed. Energies are electronic, with no zero-point energy unless they say so. PET-MAD ran with D3 dispersion. The slab is Ir150, with its lowest 100 atoms held, in a cell of 1.61 nm² by 35 Å, with a dipole correction. Its k-mesh is 2×2 shifted for structures and 3×3 shifted for energies, which are extrapolated from a Gaussian smearing of 0.2 eV. Each energy had a search for lower electronic states. rev-vdW-DF2's also tested for a magnet, and the other methods have spin only where it found one. In a bond or a structure the slab's atoms are marked (s) and the layer's (l), and z is from the slab's highest atom under the layer alone. Atoms count as bonded within 1.22 times the sum of their covalent radii plus 0.1 Å, and hollows of different stacking aren't told apart. Wavenumbers are with the slab held still, so by the reduced mass the stretch of a bond to one of its atoms is too low, by up to about half where that atom is much the lighter. The layer is held still too, so the stretch of a heavy atom's bond to one of its light atoms can be several times too low. The layer serves as the surface. Its atoms stay near their places in the lowest arrangement found in which all touch the slab, and none of the slab's moves by over about 1.8 Å. Each energy is taken against that layer alone. Whatever the equation names is added to the whole layer. Whether such a layer would form, or last at a process's temperature, isn't tested here.", "the_layer_alone_in_rev-vdW-DF2": {"copies_by_their_bonds": {"B to 2 Ir": 13, "B to 3 Ir": 13, "B to 1 Ir": 10, "no bond to the slab": 1}, "contacts_of_bonding_length_between_copies": {"B–B": 57}}, "known_errors": ["Against 9 binding energies of H, O and small molecules on Ru, Rh and Ir, derived from measurements, the mean absolute error was 0.33 eV (29% of the mean size) in rev-vdW-DF2, 0.49 (43%) in r²SCAN+rVV10, 0.33 (29%) in optB88-vdW and 0.29 (25%) in RPBE. In rev-vdW-DF2, all of them were too strong. RPBE's error is mostly that of NH₃ and two alkanes, which it binds too weakly or not at all. In rev-vdW-DF2, 7 differences between them of over 0.2 eV (0.61 on average) were 25% off, and 100% had the right sign. So rev-vdW-DF2 missed our pass mark (0.2 eV and 25%, with differences under 50% off and 85% right in sign). Trends between faces are barely tested. No measured case had a halogen, a precursor or a large ligand, or was on Mo or a compound.", "In all 26 whole reactions that were checked against tabulated enthalpies (of metal halides, carbonyls and RuO₄), all four methods put the way from the gaseous precursor to the film too far uphill, by a mean 1.6 to 1.9 eV a molecule (47% to 57% of the mean size). Their spread doesn't show this error, and how it's shared among the steps is unknown.", "That check is of clean faces. Among spectators only two values were checked, water's binding among O on Ru and CO's barrier to burning among O on Rh (with 0.44 of a layer, against the measured 0.5), and the mean absolute error was 0.18 eV (20% of the mean size) in rev-vdW-DF2, 0.33 (37%) in r²SCAN+rVV10, 0.18 (21%) in optB88-vdW and 0.27 (30%) in RPBE. These are too few for a pass.", "A lower arrangement may exist. A fragment that is no step's reactant has seldom had such a start.", "Of 161 random states and tops on covered faces, a search twice as long from another seed found one lower by over 0.1 eV for 29 (18%), by 1.12 eV at most, and only a higher one for 25. It found one for 1 of the 2 that had none.", "In 14 random cases with no spin in the narrower cells, VASP's r²SCAN+rVV10 gave the saddles' heights over their two ends within 0.008 eV of this program's on average (1.0% of their mean size), and 0.04 eV at worst."], "search": "The learned potential PET-MAD relaxed 112 starts, and then 96 changes to the lowest. The starts brought the free molecule down onto the layer, so a lower form may lie behind a barrier. Another learned potential relaxed the lowest again, with more starts. DFT relaxed 4 of the proposed structures.", "reaction": "Ir(acac)3(g) → Ir(acac)3*", "its_energy_eV": {"covered": {"rev-vdW-DF2": -2.0, "r²SCAN+rVV10": -2.23, "optB88-vdW": -2.14, "RPBE": -0.24, "range": "1.99 eV, 120% of their mean size (0.23 eV without RPBE)", "signs": "agree"}, "clean": {"rev-vdW-DF2": -2.22, "r²SCAN+rVV10": -3.06, "optB88-vdW": -2.22, "RPBE": 1.53}}, "rise_from_the_clean_face_eV": {"rev-vdW-DF2": 0.22, "r²SCAN+rVV10": 0.83, "optB88-vdW": 0.07, "RPBE": -1.76, "range": "2.59 eV, 360% of their mean size (0.76 eV without RPBE)", "signs": "differ, but only by RPBE's"}, "in_rev-vdW-DF2": {"bonded": "C to 1 B", "bonded_on_the_clean_face": "C to 1 Ir (×4); O to 1 Ir (×2)", "bonds_to_the_slab_Å": {"C8–B(l)": [1.7]}, "own_bonds_Å": {"C2–C6": 1.49, "Ir1–O7": 2.02, "C6–O7": 1.25, "C6–C8": 1.48, "C8–C10": 1.48, "C10–C11": 1.5, "Ir1–O15": 2.03, "C10–O15": 1.26, "C16–C20": 1.5, "Ir1–O21": 2.0, "C20–O21": 1.29, "C20–C22": 1.4, "C22–C24": 1.41, "C24–C25": 1.49, "Ir1–O29": 2.0, "C24–O29": 1.29, "C30–C34": 1.5, "Ir1–O35": 2.02, "C34–O35": 1.29, "C34–C36": 1.4, "C36–C38": 1.41, "C38–C39": 1.5, "Ir1–O43": 2.0, "C38–O43": 1.29}, "bader_charge_e": 0.13, "bader_charges_e": {"Ir1": 1.59, "C2": 0.0, "C6": 0.83, "O7": -1.06, "C8": -0.41, "C10": 0.83, "C11": 0.0, "O15": -1.06, "C16": 0.03, "C20": 0.7, "O21": -1.05, "C22": -0.04, "C24": 0.72, "C25": 0.01, "O29": -1.05, "C30": 0.03, "C34": 0.73, "O35": -1.07, "C36": -0.05, "C38": 0.73, "C39": 0.03, "O43": -1.04}, "work_function_eV": {"the_layer_alone": 5.33, "with_it": 3.69}, "structure_Å": "Ir1 0.00 0.00 6.19; C2 3.16 -2.04 4.22; H3 2.67 -3.01 4.21; H4 3.95 -2.03 4.99; H5 3.67 -1.86 3.25; C6 2.20 -0.95 4.55; O7 1.11 -1.28 5.08; C8 2.59 0.44 4.19; H9 3.69 0.52 4.18; C10 2.03 1.64 4.86; C11 2.71 2.95 4.63; H12 2.83 3.47 5.60; H13 3.68 2.85 4.13; H14 2.06 3.58 4.00; O15 1.01 1.65 5.59; C16 -2.53 -3.32 6.99; H17 -3.54 -3.57 6.65; H18 -2.50 -3.28 8.09; H19 -1.84 -4.13 6.68; C20 -2.05 -2.02 6.41; O21 -0.92 -1.62 6.90; C22 -2.82 -1.36 5.45; H23 -3.78 -1.81 5.20; C24 -2.50 -0.19 4.74; C25 -3.50 0.43 3.82; H26 -3.18 0.29 2.78; H27 -4.49 -0.01 3.94; H28 -3.54 1.51 4.00; O29 -1.37 0.44 4.80; C30 2.59 -0.16 9.59; H31 2.52 0.28 10.59; H32 2.67 -1.25 9.68; H33 3.52 0.19 9.11; C34 1.42 0.19 8.72; O35 1.46 -0.34 7.55; C36 0.40 1.03 9.22; H37 0.53 1.38 10.24; C38 -0.76 1.46 8.56; C39 -1.73 2.36 9.27; H40 -1.41 2.60 10.29; H41 -1.86 3.29 8.70; H42 -2.72 1.87 9.32; O43 -1.11 1.17 7.36; B(l) 2.23 0.56 2.54"}, "run_times": ["a search for a fragment's layers with the learned potential PET-MAD (188 atoms): 7,810 s on 16 vCPUs (Intel Xeon).", "anneals by molecular dynamics, and relaxations with a learned potential, and not DFT (187 atoms): 65 s on one shared H100.", "relaxations with a learned potential, and not DFT, 2 runs (187 to 230 atoms): 2 to 63 s each on one shared H100.", "rev-vdW-DF2 relaxation of a slab in our DFT code, 5 runs (187 atoms): 374 to 954 s each on 16 vCPUs (AMD EPYC, Intel Xeon).", "a run of our DFT code that needed more memory, 2 runs (187 atoms): 269 to 1,007 s each on 16 vCPUs (AMD EPYC, Intel Xeon).", "rev-vdW-DF2 single point on a slab in our DFT code, with a search for lower electronic states, 3 runs (187 to 230 atoms): 1,222 to 2,586 s each on 32 vCPUs (AMD EPYC, Intel Xeon).", "a search for a fragment's poses with the learned potential PET-MAD (230 atoms): 5,298 s on 16 vCPUs (Intel Xeon).", "rev-vdW-DF2 relaxation of a slab in our DFT code, 4 runs (230 atoms): 652 to 4,865 s each on 32 vCPUs (AMD EPYC, Intel Xeon).", "a run of our DFT code that needed more memory (187 atoms): 1,095 s on 32 vCPUs (AMD EPYC).", "rev-vdW-DF2 single point on a slab in our DFT code, with a search for lower electronic states (187 atoms): 1,172 s on 60 vCPUs (AMD EPYC).", "r²SCAN+rVV10 single point on a slab in our DFT code, with a search for lower electronic states (187 atoms): 5,105 s on 16 vCPUs (Intel Xeon).", "optB88-vdW single point on a slab in our DFT code, with a search for lower electronic states (187 atoms): 277 s on 16 vCPUs (AMD EPYC).", "RPBE single point on a slab in our DFT code, with a search for lower electronic states (187 atoms): 345 s on 16 vCPUs (AMD EPYC).", "rev-vdW-DF2 single point on a slab in our DFT code, with a search for lower electronic states (187 atoms): 758 s on 16 vCPUs (Intel Xeon).", "rev-vdW-DF2 force constants of an adsorbate by finite differences in our DFT code, 8 runs (230 atoms): 2,323 to 5,471 s each on 16 vCPUs (AMD EPYC, Intel Xeon).", "r²SCAN+rVV10 single point on a slab in our DFT code, with a search for lower electronic states (230 atoms): 1,139 s on 32 vCPUs (AMD EPYC).", "optB88-vdW single point on a slab in our DFT code, with a search for lower electronic states (230 atoms): 425 s on 32 vCPUs (AMD EPYC).", "RPBE single point on a slab in our DFT code, with a search for lower electronic states (230 atoms): 155 s on 32 vCPUs (AMD EPYC)."]}